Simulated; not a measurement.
{"formula": "Ba2PtHfO6", "space_group": "Fm-3m", "property": "quasiparticle band gap", "method": {"name": "G₀W₀ from r²SCAN with the DFT code's correction for the incomplete basis, without phonons or spin–orbit coupling, but for the values that name the coupling", "program": "The DFT code, with the basis correction from", "known_error": "In our tests on 13 compounds of Ru, Pd, Os, Ir or Pt, G₀W₀ from r²SCAN with the basis correction and the self-energy's diagonal alone missed 8 measured band gaps by 0.1 eV on average (by 13% in the median) and by 0.3 at worst, and was too wide in 5 and too narrow in 3. It lay from 0.12 eV below to 0.54 eV above the 5 measured optical gaps, which excitons can lower, and differed from them by 10% in the median. Spin–orbit coupling was included in those tests. No compound in those tests contains O, or has a measured gap over 2 eV, so the error may be larger here."}, "notes": ["For the gap with spin–orbit coupling, each band edge is moved as the coupling moves it in r²SCAN.", "Excitons absorb light below this gap: by some tens of meV in a covalent semiconductor, by up to several tenths of an eV in an oxide, and by 1 to 4 eV where molecular ions or separate groups, such as NO₂⁻ or VO₄³⁻, hold them."], "structure": {"cell": {"a": 8.187}, "sites": [["Ba", "8c", 0.25, 0.25, 0.25], ["Pt", "4a", 0, 0, 0], ["Hf", "4b", 0.5, 0.5, 0.5], ["O", "24e", 0.2474, 0, 0]], "relaxed_in": "r²SCAN", "starting_structure": "a calculated one from the Alexandria database"}, "values": {"band_gap_eV": 3.61, "gap_type": "direct, or nearly so", "valence_top_at": "X", "conduction_bottom_at": "X", "least_direct_gap_eV": 3.61, "numerical_error_eV": 0.25, "quasiparticle_weight_at_valence_top": 0.77, "quasiparticle_weight_at_conduction_bottom": 0.79, "gap_between_the_same_states_in_r²SCAN_eV": 2.11, "gap_between_the_same_states_with_bare_exchange_eV": 12.1, "band_gap_with_spin_orbit_eV": 3.51, "gap_type_with_spin_orbit": "indirect, but nearly direct", "conduction_bottom_with_spin_orbit_at": "Γ", "least_direct_gap_with_spin_orbit_eV": 3.53}, "ground_state": {"method": "r²SCAN", "program": "dft", "energy_above_hull_meV_per_atom": 0, "band_gap_eV": 2.11, "band_gap_with_spin_orbit_eV": 2.01, "magnetic_order": "none"}, "notes_on_the_results": {"notes": ["Other k-points, in another valley or along a flat band, lie so near an edge in energy that whether the gap is direct is too close to tell. Taken at face value, the valence band is 0.02 eV lower at W than at X, and the conduction band is about as high at Γ as at X.", "On 128 k-points, with the screening and the empty bands cut off at 100 eV, G₀W₀'s gap is an unconverged 3.62 eV between the final edge states. Extrapolating the mesh, from 64 and 128 points, changes that by 0.00 eV. The DFT code's own correction for the incomplete basis, taken from two further runs on that finer mesh, one without it and one with it and with the program's own choice of bands and screening cutoff, changes it by 0.00 eV. The numerical error is about ±0.25 eV, mostly from the basis. The basis's share of that error isn't measured for this crystal, but is taken as 40% of the correction, and at least 0.25 eV.", "The compact d levels of Pt converge very slowly with the basis in GW, so where they form a band edge, the gap rests on the DFT code's correction for that basis, and may be off by a few tenths of an eV. Its accuracy isn't established for Pt, where the error may be larger.", "As is usual, this G₀W₀ takes only the self-energy's diagonal, and linearises the quasiparticle equation. The weights Z are from the runs without the basis correction.", "The DFT code gives the quasiparticle levels and their correction for the basis, and our own scripts extrapolate them in k-points and interpolate them onto a denser mesh of k-points."]}, "run_times": {"this_property": ["G₀W₀@r²SCAN quasiparticle energies with their ground state, 2 runs (10 atoms, 362 bands, 100 eV screening cutoff): 16 s (16 k-points) and 43 s (4×4×4 k-mesh) on 4 vCPUs (Intel Xeon).", "G₀W₀@r²SCAN quasiparticle energies with their ground state (10 atoms, 128 k-points, 362 bands, 100 eV screening cutoff): 25 s on 16 vCPUs (Intel Xeon).", "r²SCAN single point with band energies (10 atoms, 4×4×4 k-mesh, bands at 9 k-points): 10 s on 4 vCPUs (Intel Xeon).", "G₀W₀@r²SCAN quasiparticle energies without the basis correction, with their ground state (10 atoms, 128 k-points, 362 bands, 100 eV screening cutoff): 1.8 min on 4 vCPUs (Intel Xeon).", "G₀W₀@r²SCAN quasiparticle energies with the basis correction, with their ground state (10 atoms, 128 k-points, 255 bands, 100 eV screening cutoff): 2.0 min on 4 vCPUs (Intel Xeon).", "r²SCAN+SOC single point with band energies (10 atoms, 4×4×4 k-mesh, with a search for the band edges over many further k-points): 5 s on 16 vCPUs (Intel Xeon).", "Together these used 28 vCPU-minutes."]}}